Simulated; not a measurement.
{"formula": "Ga2S3", "space_group": "P6_1", "property": "orbital make-up of the electronic states", "method": {"name": "r²SCAN, with Löwdin's projections of the states", "program": "our DFT code", "known_error": "In our tests on 61 crystals, our DFT code and VASP agreed within 0.05 eV on a centre and 1 point on a share nine times in ten, but another choice of orbitals often changes a share by 10 to 60% of itself, and typically moves a centre by 0.1 eV, or by 0.3 for an early metal's d and 0.7 for a metal's p."}, "notes": ["Our DFT code projects the states on free atoms' orbitals, made orthogonal by Löwdin's method, and our own script averages over energy, so counts and shares are approximate.", "A shell's centre is the mean energy of the middle 80% of its filled states, over all its element's atoms, and its marks are the means around their 10% and 90% points. Its count includes its share of the bonds, so a formally empty shell has one too.", "Energies are from the valence-band top, and states are counted down to −17 eV. A shell may have gaps between its marks, so its centre is a mean and needn't be a level. Weight in a distant band can pull a mark far out, and the centre too.", "The shares of the highest filled and the lowest empty state are means over any states that are degenerate with them. Those within 0.3 eV can differ, since a flatter band nearby can outweigh that state.", "The rest of the states lies in shells that aren't named, such as most elements' outer s, or in no orbital, as between the atoms.", "The remaining notes are on the crystal's structure and ground state.", "The gap in r²SCAN is typically 20 to 30% too narrow, by our tests."], "values": {"filled_shells": {"Ga 4s": {"electrons_per_atom": 1.0, "centre_eV": -7.78, "lower_mark_eV": -13.8, "upper_mark_eV": -4.4}, "Ga 4p": {"electrons_per_atom": 1.6, "centre_eV": null, "lower_mark_eV": null, "upper_mark_eV": -2.1}, "S 3p": {"electrons_per_atom": 4.6, "centre_eV": -2.8, "lower_mark_eV": -6.1, "upper_mark_eV": -0.8}}, "shares_within_0.3_eV_of_the_valence_band_top_percent": {"S 3p": 95, "Ga 4p": 3, "the rest": 2}, "shares_within_0.3_eV_of_the_conduction_band_bottom_percent": {"Ga 4s": 47, "S 3p": 25, "Ga 4p": 7, "the rest": 21}, "shares_of_the_highest_filled_state_percent": {"S 3p": 95, "Ga 4p": 2, "the rest": 2}, "shares_of_the_lowest_empty_state_percent": {"Ga 4s": 51, "S 3p": 21, "Ga 4p": 5, "the rest": 23}}, "structure": {"cell": {"a": 6.476, "c": 18.141}, "sites": [["Ga", "6a", 0.0055, 0.3313, 0], ["Ga", "6a", 0.018, 0.3641, 0.6636], ["S", "6a", 0.0012, 0.3455, 0.8721], ["S", "6a", 0.0149, 0.3341, 0.5363], ["S", "6a", 0.0129, 0.6743, 0.7112]], "relaxed_in": "r²SCAN", "starting_structure": "a calculated one from the Materials Cloud three-dimensional crystals database, as copied in the data set Massive Atomic Diversity"}, "ground_state": {"method": "r²SCAN", "program": "our DFT code", "energy_above_hull_meV_per_atom": 0, "magnetic_order": "none"}, "notes_on_the_results": {"notes": ["Part of Ga 4p lies far down, among the s bands, which pull its lower mark down to −13.4 eV, and can pull its centre too, which comes out at −6.29 eV, so neither is given as a value."]}, "run_times": {"this_property": ["Our DFT code, r²SCAN single point with density of states (30 atoms, 75 k-points, 300-point k-mesh for the density of states): 70 s on 16 vCPUs (AMD EPYC)."]}}